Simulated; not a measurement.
{"title": "The resistivity that dilute C adds to HfSi2", "method": "Plane-wave PAW DFT in our DFT code, at 570 eV with a Fermi–Dirac smearing of 0.1 eV. In a small cell of 72 sites, r²SCAN relaxed each defect from one or more shaken starts with no symmetry, and the lowest end was searched for lower electronic and magnetic states in each functional but LAK, which is run without spin, and only where r²SCAN finds no moment. A moment that gains under 0.01 eV is dropped. That form, and up to two within 0.2 eV of it, were then relaxed with their symmetry held in a large cell of 216 sites at the crystal's own lattice, which chose between them. The resistivity is that of a lone defect in the infinite metal, to all orders in the large cell's self-consistent potential (on 3×3×3 k-points), and is averaged over its equivalent sites and orientations. One at.% is one defect for each 100 of the crystal's atoms. PBEsol, RPBE and LAK take the same structure, scaled to their own volume of the crystal. It's the cold, dilute limit, with no phonons, clusters or Kondo effect, and with no spin–orbit coupling unless that is named.", "our tests": "In our r²SCAN tests on about ten symmetric defects in six good metals, a denser mesh or a smearing of 0.04 eV changed the resistivity by at most 2%, and a cell of half the size by at most 4% (or 5% for one very weak scatterer). On 28 impurities' places, about twice as many fresh starts of the same kinds found nothing lower by more than about 0.01 eV, but other kinds of start often did. The functionals' spread is no bound on the error. Every guest between the sites also had a separate search, which began with it in a host atom's place. That found a lower form for about one in twelve, all in compounds, and their records give that form or tell of it. About half of all the guests between the sites also had a wider search in VASP, which led to a form lower than ours for about 4% of them, so some of the rest probably have one too. Where H, B, C, N, O, F, P, S, Cl or Ar stands for a host atom, it was also searched from farther off that site. That found a lower form or pair at about one site in five, as their records say. Other guests had that search only in a few roomy hosts. About 600 of the searched sites also had a wider search in VASP, which led to a still lower form or pair at about 4% of them, so some of the rest probably have one too.", "lab check": "This method passed its lab check on elemental metals. The main method differed from the measured residual resistivities of 67 solutes and vacancies, in 12 elemental metals, by 30% on average, where our limit for passing is 35%. The 6 vacancies were off by a factor of 1.6 on average (5 too high), and the 12 solutes in cobalt by a factor of 1.6 on average (11 too low). The worst was a magnetic solute, too low by a factor of 4.9 in r²SCAN, but within a quarter in three other functionals. The main method differed from 6 less certain values, among them Ru's only two, by a factor of 2.3 on average. We found no measurement for Rh, Ir or a compound.", "host": {"formula": "HfSi2", "structure": "C49", "space group": "Cmcm (63)", "a, b and c in r²SCAN, Å": [3.657, 14.595, 3.641]}, "defects": [{"defect": "C between the sites", "the added resistivity in the dilute limit, in µΩ·cm per at.%, as a mean over directions": {"r²SCAN": 40.8, "PBEsol": 39.1, "RPBE": 39.7, "LAK": 40.7}, "the methods' range, as % of their mean": 4, "that resistivity along each axis, in r²SCAN": {"a": 22.5, "b": 68.4, "c": 31.5}, "that resistivity from the small cell, in r²SCAN": {"relaxed": 42.1, "relaxed, with spin–orbit coupling": 45.4}, "the relaxed defect, in r²SCAN": {"nearest atoms' distances from it, Å (and those of their sites in the perfect crystal)": ["1 Si at 1.85 (1.78)", "2 Si at 1.91 (2.13)", "2 Hf at 2.15 (1.85)"], "largest move of a host atom, Å": 0.31, "swelling of the crystal at a fixed number of sites, Å³, from the stress": 12.8, "Bader charge, e": -2.72, "host atoms' median Bader charges, e": {"Hf": 1.46}}, "search": {"starts": 10, "of which ended in this form": 2, "next lowest ends, in r²SCAN": [{"eV higher, in the large cell": 0.14, "nearest atoms": {"Si": 3, "Hf": 2}, "shortest distance, Å": 1.85}, {"eV higher, in the small cell": 0.44, "nearest atoms": {"Si": 2, "Hf": 2}, "shortest distance, Å": 1.81}, {"eV higher, in the small cell": 1.09, "nearest atoms": {"Si": 3, "Hf": 1}, "shortest distance, Å": 1.79}]}}, {"defect": "C bound to a vacancy on the Hf site", "the added resistivity in the dilute limit, in µΩ·cm per at.%, as a mean over directions": {"r²SCAN": 80.4, "PBEsol": 74.8, "RPBE": 75.1, "LAK": 79.4}, "the methods' range, as % of their mean": 7, "that resistivity along each axis, in r²SCAN": {"a": 52.1, "b": 135.0, "c": 53.7}, "that resistivity from the small cell, in r²SCAN": {"relaxed": 79.8, "with the host's atoms left on their sites": 68.1, "relaxed, with spin–orbit coupling": 84.3}, "the relaxed defect, in r²SCAN": {"nearest atoms' distances from it, Å (and those of their sites in the perfect crystal)": ["1 Si at 1.83 (1.80)", "2 Si at 1.83 (2.15)", "1 Hf at 2.28 (2.11)"], "largest move of a host atom, Å": 0.36, "distance from the site's middle, Å": 1.59, "swelling of the crystal at a fixed number of sites, Å³, from the stress": -0.6, "Bader charge, e": -2.66, "host atoms' median Bader charges, e": {"Hf": 1.46}}, "search": {"starts": 7, "of which ended in this form": 2, "next lowest ends, in r²SCAN": [{"eV higher, in the small cell": 0.5, "nearest atoms": {"Si": 5}, "shortest distance, Å": 1.91}, {"eV higher, in the small cell": 0.57, "nearest atoms": {"Si": 4}, "shortest distance, Å": 1.92}, {"eV higher, in the small cell": 0.74, "nearest atoms": {"Si": 4}, "shortest distance, Å": 1.92}]}}, {"defect": "C on the Si site 4c (number 1)", "the added resistivity in the dilute limit, in µΩ·cm per at.%, as a mean over directions": {"r²SCAN": 34.1, "PBEsol": 29.0, "RPBE": 32.2, "LAK": 37.4}, "the methods' range, as % of their mean": 25, "that resistivity along each axis, in r²SCAN": {"a": 17.7, "b": 73.4, "c": 11.1}, "that resistivity from the small cell, in r²SCAN": {"relaxed": 33.6, "with the host's atoms left on their sites": 22.0, "relaxed, with spin–orbit coupling": 37.5}, "the relaxed defect, in r²SCAN": {"nearest atoms' distances from it, Å (and those of their sites in the perfect crystal)": ["2 Si at 2.06 (2.23)", "1 Hf at 2.37 (2.42)"], "largest move of a host atom, Å": 0.17, "distance from the site's middle, Å": 0.54, "swelling of the crystal at a fixed number of sites, Å³, from the stress": -4.3, "Bader charge, e": -1.76, "host atoms' median Bader charges, e": {"Hf": 1.46}}, "search": {"starts": 6, "of which ended in this form": 3, "next lowest ends, in r²SCAN": [{"eV higher, in the large cell": 0.07, "nearest atoms": {"Si": 2, "Hf": 1}, "shortest distance, Å": 2.09}, {"eV higher, in the small cell": 2.05, "nearest atoms": {"Si": 2, "Hf": 3}, "shortest distance, Å": 1.97}]}}, {"defect": "C on the Si site 4c (number 2)", "the added resistivity in the dilute limit, in µΩ·cm per at.%, as a mean over directions": {"r²SCAN": 7.94, "PBEsol": 6.98, "RPBE": 8.45, "LAK": 9.34}, "the methods' range, as % of their mean": 29, "that resistivity along each axis, in r²SCAN": {"a": 5.64, "b": 14.2, "c": 3.96}, "that resistivity from the small cell, in r²SCAN": {"relaxed": 8.12, "with the host's atoms left on their sites": 5.32, "relaxed, with spin–orbit coupling": 9.04}, "the relaxed defect, in r²SCAN": {"nearest atoms' distances from it, Å (and those of their sites in the perfect crystal)": ["2 Si at 2.04 (2.21)"], "largest move of a host atom, Å": 0.17, "distance from the site's middle, Å": 0.3, "swelling of the crystal at a fixed number of sites, Å³, from the stress": -10.2, "Bader charge, e": -2.04, "host atoms' median Bader charges, e": {"Hf": 1.46}}, "search": {"starts": 6, "of which ended in this form": 6}}], "where it sits": {"about": "Each place's energy over the lowest one's, in eV, with any host atom that it replaces returned to the crystal. Vibrations are left out, and this doesn't say how much dissolves. The energies depend on the host's chemical potentials, and are given at the two outer bounds, where one of its own point defects costs nothing. A compound that forms a second phase first can stop an eV or more short of either. A functional is left out if those defects lack it, or if in it they would form by themselves. A place that is lowest at both bounds is lowest at any composition, and otherwise these don't settle it.", "at the bound that is rich in Hf": {"between the sites": {"r²SCAN": 0.88, "PBEsol": 1.17, "RPBE": 0.68}, "bound to a vacancy on the Hf site": {"r²SCAN": 1.8, "PBEsol": 2.75, "RPBE": 1.63}, "on the Si site 4c (number 1)": {"r²SCAN": 1.29, "PBEsol": 1.3, "RPBE": 1.15}, "on the Si site 4c (number 2)": {"r²SCAN": 0.0, "PBEsol": 0.0, "RPBE": 0.0}}, "at the bound that is rich in Si": {"between the sites": {"r²SCAN": 0.92, "PBEsol": 0.87, "RPBE": 0.77}, "bound to a vacancy on the Hf site": {"r²SCAN": 0.0, "PBEsol": 0.0, "RPBE": 0.0}, "on the Si site 4c (number 1)": {"r²SCAN": 2.25, "PBEsol": 2.24, "RPBE": 2.09}, "on the Si site 4c (number 2)": {"r²SCAN": 0.96, "PBEsol": 0.93, "RPBE": 0.94}}, "halfway between those": {"between the sites": {"r²SCAN": 0.42, "PBEsol": 0.55, "RPBE": 0.25}, "bound to a vacancy on the Hf site": {"r²SCAN": 0.42, "PBEsol": 0.91, "RPBE": 0.34}, "on the Si site 4c (number 1)": {"r²SCAN": 1.29, "PBEsol": 1.3, "RPBE": 1.15}, "on the Si site 4c (number 2)": {"r²SCAN": 0.0, "PBEsol": 0.0, "RPBE": 0.0}}}, "series": ["The resistivity of C between the sites in conductors for wiring", "The resistivity of foreign atoms between the sites of HfSi2", "The resistivity of C in place of an atom in conductors for wiring", "The resistivity of foreign atoms on the Hf site of HfSi2", "The resistivity of foreign atoms on the Si site 4c (number 1) of HfSi2", "The resistivity of foreign atoms on the Si site 4c (number 2) of HfSi2"], "structures, in r²SCAN": {"crystal": {"primitive vectors, Å": [[0.0, 0.0, -3.6406], [-3.6569, 0.0, 0.0], [-1.8285, 7.2977, 0.0]], "atoms, Å": ["Hf -3.6569 1.5438 -2.7304", "Hf -1.8285 5.7539 -0.9101", "Si -1.8285 3.645 -2.7304", "Si -3.6569 3.6527 -0.9101", "Si -1.8285 0.7756 -0.9101", "Si -3.6569 6.5221 -2.7304"], "supercell, in primitive vectors": [[-3, 3, 0], [3, 3, 0], [-3, 1, -2]]}, "C between the sites": {"place in the crystal, Å": [-3.657, 1.868, -0.91], "nearest atoms, from there": ["C 0 0 0", "Si 0 1.846 0", "Si 1.647 -0.968 0", "Si -1.647 -0.968 0", "Hf 0 -0.323 -2.126", "Hf 0 -0.323 2.126", "Si -1.851 1.807 1.896", "Si 1.851 1.807 -1.896", "Si -1.851 1.807 -1.896", "Si 1.851 1.807 1.896", "Hf 0 -3.461 0", "Si 1.806 -2.588 1.789", "Si 1.806 -2.588 -1.789", "Si -1.806 -2.588 -1.789", "Si -1.806 -2.588 1.789", "Hf -3.619 -0.321 1.816", "Hf -3.619 -0.321 -1.816", "Si -3.651 1.781 0", "Hf 3.619 -0.321 -1.816", "Si 3.651 1.781 0", "Hf 3.619 -0.321 1.816", "Si 0 1.84 -3.714", "Si 0 1.84 3.714", "Hf 1.822 3.853 0", "Hf -1.822 3.853 0"]}, "C bound to a vacancy on the Hf site": {"place in the crystal, Å": [-3.657, 1.544, -2.73], "nearest atoms, from there": ["C 0 0.331 1.559", "Si 1.59 -0.575 1.638", "Si -1.59 -0.575 1.638", "Si 1.7 -0.66 -1.726", "Si -1.7 -0.66 -1.726", "Si 0 2.034 -1.727", "Si 1.863 2.078 -0.062", "Si -1.863 2.078 -0.062", "Si 0 2.142 1.801", "Si 1.801 -2.262 0.01", "Si -1.801 -2.262 0.01", "Hf 0 -3.089 -1.828", "Hf 0 -3.147 1.818", "Hf 0 0.005 -3.646", "Hf -3.665 -0.002 -0.009", "Hf 3.665 -0.002 -0.009", "Hf 0 0.018 3.82", "Si 1.812 -2.199 3.545", "Si -1.812 -2.199 3.545", "Si 1.824 2.104 -3.643", "Si -1.824 2.104 -3.643", "Si -3.668 2.108 1.812", "Si 3.668 2.108 1.812", "Si 3.669 2.122 -1.823", "Si -3.669 2.122 -1.823"]}, "C on the Si site 4c (number 1)": {"place in the crystal, Å": [-1.828, 3.645, -2.73], "nearest atoms, from there": ["C -0.536 -0.052 0", "Si -1.735 0.019 -1.675", "Si -1.735 0.019 1.675", "Si 1.873 0.011 -1.845", "Si 1.873 0.011 1.845", "Hf -0.006 2.061 -1.755", "Hf -0.006 2.061 1.755", "Hf 1.795 -2.045 0", "Hf -1.785 -2.069 0", "Si 1.841 2.84 0", "Si 0.011 -2.878 -1.828", "Si 0.011 -2.878 1.828", "Si -1.853 2.894 0", "Si -0.01 -0.004 -3.592", "Si -0.01 -0.004 3.592", "Si 3.633 0.012 0", "Si -3.712 -0.005 0", "Si 0.008 -4.414 0", "Hf -1.824 -2.093 -3.619", "Hf -1.824 -2.093 3.619", "Hf 1.83 -2.105 -3.648", "Hf 1.83 -2.105 3.648", "Hf -3.66 2.098 1.816", "Hf -3.66 2.098 -1.816", "Hf 3.677 2.116 -1.824", "Hf 3.677 2.116 1.824"]}, "C on the Si site 4c (number 2)": {"place in the crystal, Å": [-1.828, 0.776, -0.91], "nearest atoms, from there": ["C 0 -0.303 0", "Si 0 -1.446 1.693", "Si 0 -1.446 -1.693", "Hf -1.765 0.756 -1.727", "Hf 1.765 0.756 -1.727", "Hf 1.765 0.756 1.727", "Hf -1.765 0.756 1.727", "Hf 1.838 -2.327 0", "Hf -1.838 -2.327 0", "Si 0 2.882 -1.8", "Si 0 2.882 1.8", "Si -1.81 2.897 0", "Si 1.81 2.897 0", "Si 0 -0.005 -3.601", "Si 0 -0.005 3.601", "Si -3.661 -0.004 0", "Si 3.661 -0.004 0", "Si 3.662 -1.553 -1.814", "Si -3.662 -1.553 -1.814", "Si -3.662 -1.553 1.814", "Si 3.662 -1.553 1.814", "Si 0 -4.414 0", "Hf 1.812 -2.305 3.6", "Hf 1.812 -2.305 -3.6", "Hf -1.812 -2.305 -3.6", "Hf -1.812 -2.305 3.6"]}}, "run_times": ["r²SCAN relaxation of the perfect crystal in our DFT code (6 atoms): 64 s on 8 vCPUs (AMD EPYC).", "r²SCAN relaxations from several starts, without symmetry, in our DFT code, 4 runs (72 to 73 atoms): 1,670 to 4,521 s each on 16 vCPUs (AMD EPYC 9755, Intel Xeon, Intel Xeon 6975P-C).", "r²SCAN relaxation in our DFT code, in which at least one calculation stopped for want of memory, 6 runs: 249 to 482 s each on 16 vCPUs (AMD EPYC, Intel Xeon, Intel Xeon 6975P-C).", "r²SCAN relaxation in our DFT code, 6 runs (216 to 217 atoms): 23 to 41 s each on one H100.", "r²SCAN search for lower electronic states in our DFT code, 3 runs (72 to 73 atoms): 1,178 to 1,403 s each on 16 vCPUs (AMD EPYC 9755, Intel Xeon).", "PBEsol stresses of the perfect crystal, for its volume, in our DFT code (6 atoms): 99 s on 8 vCPUs (AMD EPYC).", "PBEsol search for lower electronic states in our DFT code, 3 runs (72 to 73 atoms): 305 to 500 s each on 16 vCPUs (AMD EPYC, Intel Xeon, Intel Xeon 6975P-C).", "RPBE stresses of the perfect crystal, for its volume, in our DFT code (6 atoms): 98 s on 8 vCPUs (AMD EPYC).", "RPBE search for lower electronic states in our DFT code, 4 runs (72 to 73 atoms): 423 to 1,083 s each on 16 vCPUs (AMD EPYC 9755, Intel Xeon, Intel Xeon 6975P-C).", "r²SCAN residual resistivity in our DFT code, 9 runs (72 to 217 atoms): 99 to 1,118 s each on 16 vCPUs (AMD EPYC, AMD EPYC 9755, AMD EPYC 9R45, Intel Xeon, Intel Xeon 6975P-C, Intel Xeon Platinum 8259CL).", "PBEsol residual resistivity in our DFT code, 4 runs (216 to 217 atoms): 714 to 1,334 s each on 16 vCPUs (AMD EPYC 9755, Intel Xeon).", "RPBE residual resistivity in our DFT code, in which at least one calculation stopped for want of memory, 3 runs: 307 to 611 s each on 16 vCPUs (AMD EPYC, Intel Xeon, Intel Xeon 6975P-C).", "RPBE residual resistivity in our DFT code, 3 runs (216 to 217 atoms): 38 to 41 s each on one H100.", "LAK stresses of the perfect crystal, for its volume, in our DFT code (6 atoms): 75 s on 8 vCPUs (AMD EPYC).", "LAK residual resistivity in our DFT code, in which at least one calculation stopped for want of memory, 4 runs: 201 to 570 s each on 16 vCPUs (Intel Xeon, Intel Xeon 6975P-C).", "LAK residual resistivity in our DFT code, 4 runs (216 to 217 atoms): 35 to 50 s each on one H100.", "r²SCAN+SOC residual resistivity in our DFT code (73 atoms): 1,490 s on 16 vCPUs (AMD EPYC).", "r²SCAN single point on the perfect supercell in our DFT code, 2 runs (72 to 216 atoms): 26 to 86 s each on 16 vCPUs (AMD EPYC).", "PBEsol single point on the perfect supercell in our DFT code (216 atoms): 59 s on 16 vCPUs (AMD EPYC).", "RPBE single point on the perfect supercell in our DFT code (216 atoms): 75 s on 16 vCPUs (AMD EPYC).", "r²SCAN stresses of the perfect crystal, for its volume, in our DFT code (6 atoms): 101 s on 8 vCPUs (AMD EPYC).", "PBEsol search for lower electronic states in our DFT code, in which at least one calculation stopped for want of memory: 273 s on 16 vCPUs (AMD EPYC).", "PBEsol search for lower electronic states in our DFT code (72 atoms): 25 s on one H100.", "r²SCAN residual resistivity in our DFT code, in which at least one calculation stopped for want of memory, 2 runs: 630 to 1,152 s each on 16 vCPUs (AMD EPYC 9R45, Intel Xeon).", "r²SCAN residual resistivity in our DFT code, 2 runs (216 atoms): 40 to 43 s each on one H100.", "r²SCAN+SOC residual resistivity in our DFT code, in which at least one calculation stopped for want of memory, 3 runs: 553 to 1,118 s each on 16 vCPUs (Intel Xeon 6975P-C, Intel Xeon Platinum 8259CL).", "r²SCAN+SOC residual resistivity in our DFT code, 3 runs (72 atoms): 42 to 49 s each on one H100.", "r²SCAN search for lower electronic states in our DFT code, in which at least one calculation stopped for want of memory: 1,114 s on 16 vCPUs (Intel Xeon 6975P-C).", "r²SCAN search for lower electronic states in our DFT code (72 atoms): 35 s on one H100.", "RPBE residual resistivity in our DFT code (216 atoms): 461 s on 16 vCPUs (AMD EPYC)."]}